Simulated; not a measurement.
{"formula": "Ti2Nb2Rh", "space_group": "I4/mmm", "property": "electric field gradients and quadrupole couplings", "method": {"name": "r²SCAN", "program": "dft", "known_error": "In our tests on 74 crystals, 83 quadrupole couplings of various elements lay typically 10% from the measured ones, and within 25% four times in five, though small ones can be far off."}, "notes": ["The gradients are for atoms at rest. Vzz is the tensor's principal value of largest size. A coupling is the size of eQVzz/h, for the isotope's tabulated quadrupole moment Q (Stone, IAEA, INDC(NDS)-0833, 2021)."], "caution": "Some of these results are doubtful; see the notes after them.", "values": {"sites": {"Ti": {"Vzz_1e21_V_per_m2": -0.16, "asymmetry": 0.0, "isotope": "49Ti", "quadrupole_coupling_size_MHz": 0.953, "highest_NQR_line_MHz": 0.204}, "Nb": {"Vzz_1e21_V_per_m2": 4.22, "asymmetry": 0.0, "Vzz_axis": "along c", "isotope": "93Nb", "quadrupole_coupling_size_MHz": 32.7, "highest_NQR_line_MHz": 5.45}, "Rh": {"Vzz_1e21_V_per_m2": -7.18, "asymmetry": 0.0}}}, "structure": {"cell": {"a": 3.166, "c": 16.263}, "sites": [["Ti", "4e", 0, 0, 0.4049], ["Nb", "4e", 0, 0, 0.1994], ["Rh", "2a", 0, 0, 0]], "relaxed_in": "r²SCAN", "starting_structure": "a calculated one from the Alexandria database"}, "ground_state": {"method": "r²SCAN", "program": "dft", "energy_above_hull_meV_per_atom": 35, "magnetic_order": "none"}, "notes_on_the_results": {"notes": ["By Löwdin's projections, Nb's d orbitals hold 4.51 electrons, and dxy + dx²−y² − (dxz + dyz)/2 − dz² is +0.03, with z along the axis of Vzz. These counts move charge from anions to cations, so they compare only between sites with like neighbours, and to about 0.03 electron. A positive imbalance makes Vzz more positive, but uneven p orbitals, which aren't counted, often outweigh it.", "At Ti and Rh, a coarser mesh of k-points may change the gradient by up to a quarter, or by 0.04 × 10²¹ V/m² where it is small."]}, "run_times": {"this_property": ["r²SCAN single point with electric field gradients, 2 runs (5 atoms): 17 s (2,304 k-points) and 32 s (5,400 k-points) on 4 vCPUs (AMD EPYC).", "r²SCAN single point (5 atoms, 1,024 k-points): 11 s on 4 vCPUs (AMD EPYC).", "Together these used 4.0 vCPU-minutes."]}}